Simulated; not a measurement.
{"formula": "SnGeO4", "space_group": "Cmmm", "property": "orbital make-up of the electronic states", "method": {"name": "r²SCAN, with Löwdin's projections of the states", "program": "our DFT code", "known_error": "In our tests on 61 crystals, our DFT code and VASP agreed within 0.05 eV on a centre and 1 point on a share nine times in ten, but another choice of orbitals often changes a share by 10 to 60% of itself, and typically moves a centre by 0.1 eV, or by 0.3 for an early metal's d and 0.7 for a metal's p."}, "notes": ["Our DFT code projects the states on free atoms' orbitals, made orthogonal by Löwdin's method, and our own script averages over energy, so counts and shares are approximate.", "A shell's centre is the mean energy of the middle 80% of its filled states, over all its element's atoms, and its marks are the means around their 10% and 90% points. Its count includes its share of the bonds, so a formally empty shell has one too.", "What a shell has below the lowest energy that is counted, as in the 2s bands of N, O and F, is left out, so its count can be short.", "Energies are from the valence-band top, and states are counted down to −12 eV, or −17 for Sn 5s and Ge 4s. A shell may have gaps between its marks, so its centre is a mean and needn't be a level. Weight in a distant band can pull a mark far out, and the centre too.", "The shares of the highest filled and the lowest empty state are means over any states that are degenerate with them. Those within 0.3 eV can differ, since a flatter band nearby can outweigh that state.", "The rest of the states lies in shells that aren't named, such as most elements' outer s, or in no orbital, as between the atoms.", "These states are calculated without spin–orbit coupling, which would split Sn 5p.", "The remaining notes are on the crystal's structure and ground state.", "The gap of an oxide of Zn, Cd, In or tetravalent Sn in r²SCAN is often half the real one."], "values": {"filled_shells": {"Sn 5s": {"electrons_per_atom": 0.6, "centre_eV": -7.04, "lower_mark_eV": -8.7, "upper_mark_eV": -4.2}, "Sn 5p": {"electrons_per_atom": 0.9, "centre_eV": -4.42, "lower_mark_eV": -6.8, "upper_mark_eV": -2.4}, "Ge 4s": {"electrons_per_atom": 0.6, "centre_eV": -8.13, "lower_mark_eV": -9.1, "upper_mark_eV": -5.6}, "Ge 4p": {"electrons_per_atom": 1.0, "centre_eV": -4.8, "lower_mark_eV": -6.7, "upper_mark_eV": -2.9}, "O 2p": {"electrons_per_atom": 5.0, "centre_eV": -2.93, "lower_mark_eV": -6.7, "upper_mark_eV": -0.9}}, "shares_within_0.3_eV_of_the_valence_band_top_percent": {"O 2p": 99, "the rest": 1}, "shares_within_0.3_eV_of_the_conduction_band_bottom_percent": {"Ge 4s": 32, "Sn 5s": 29, "O 2p": 7, "Sn 5p": 1, "the rest": 32}, "shares_of_the_highest_filled_state_percent": {"O 2p": 100}, "shares_of_the_lowest_empty_state_percent": {"Ge 4s": 33, "Sn 5s": 31, "O 2p": 2, "the rest": 33}}, "structure": {"cell": {"a": 6.428, "b": 6.544, "c": 3.043}, "sites": [["Sn", "2a", 0, 0, 0], ["Ge", "2c", 0.5, 0, 0.5], ["O", "4h", 0.2084, 0, 0.5], ["O", "4i", 0, 0.3166, 0]], "relaxed_in": "r²SCAN", "starting_structure": "a calculated one from the Open Quantum Materials Database"}, "ground_state": {"method": "r²SCAN", "program": "our DFT code", "energy_above_hull_meV_per_atom": 51, "magnetic_order": "none"}, "notes_on_the_results": {"notes": ["The remaining notes are on the crystal's structure and ground state.", "The crystal's relaxation began in space group P2/m with 6 atoms in the primitive cell, and ended within 0.03 Å of the higher symmetry of space group Cmmm."]}, "run_times": {"this_property": ["Our DFT code, r²SCAN single point with density of states (6 atoms, 288 k-points, 2,592-point k-mesh for the density of states): 7 s on 16 vCPUs (AMD EPYC)."]}}